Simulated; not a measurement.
{"material": "bilayer SnSe₂", "family": "van der Waals bilayers", "design": {"layer": "SnSe2"}, "joint": "bilayer SnSe₂", "method": "Two layers in vacuum, at 0 K, with their atoms and lattice relaxed in r²SCAN+rVV10 (PAW, 500 eV, and 700 eV for the lattice). They are also pressed up to 1.2 Å closer and relaxed again, and the lower minimum is kept. Stiffnesses are those between the layers' centres of mass, with each plane of atoms free to move as a whole, and that for shear is the mean of two directions. The parted layers keep the joint's lattice. Where a crystal has two unlike gaps that alternate, only one is calculated. Band gaps are found on a k-mesh, where any spin–orbit shift is r²SCAN's, and any shift to HSE06 is interpolated from a mesh that may be coarser. Energies and forces have no spin–orbit coupling or dipole correction. No other stacking, magnetic order or charge-density wave is sought.", "check_against_measurements": {"summary": "Against the shear modes of few-layer graphene, hBN and 18 stacks of chalcogenides, measured by Raman scattering or pump and probe, the mean shear stiffness was 38% off in a change between two of them, and it met the check's bar only without Bi₂Te₃ (Zhao et al., 2014), which had been set aside beforehand. It was too low in every case, and by 26 to 62% in the tellurides, among them MnBi₂Te₄ (Bartram et al., 2022), the only magnet or ternary, and one crystal's softer direction was threefold off (Froehlicher et al., 2017). Against breathing modes the normal stiffness was too low in 17 of 20 crystals, and most of its error is from Bi₂Te₃ and MnBi₂Te₄, whose measurements others contradict. The gap was 0.15 Å wider on average than 26 bulk crystals' (Crystallography Open Database), or 0.08 Å without the four whose outermost atoms are pnictogens. The work of separation missed its bar, and at 0.19 J/m² off in a change did no better than predicting none.", "properties": {"shear stiffness": {"bar": "met", "least_change_taken_as_resolved": "40%"}, "normal stiffness": {"bar": "missed, with an error in a change of 76% on all 20 crystals, against a bar of 28%, and 104% for predicting no change", "least_change_taken_as_resolved": "80%"}, "gap between the layers": {"bar": "missed, with an error in a change of 0.33 Å, against a bar of 0.15, and 0.64 for predicting no change", "least_change_taken_as_resolved": "0.35 Å"}}, "failed": {"work of separation": "an error in a change of 0.19 J/m², against a bar of 0.10 and 0.19 for predicting no change"}}, "start": "The layers began as they lie in a measured crystal (the Crystallography Open Database's entry 1548807; Liu and Chang, Journal of Alloys and Compounds, 1992). Their gap began at 3.08 Å. Once relaxed, they were pressed 1.2 Å closer and relaxed again, which led to the same energy, within 0.002 J/m².", "spins": "The calculation has no spin polarisation.", "k_mesh": [16, 16], "values": {"normal_stiffness_GPa_per_nm": 42.5, "breathing_mode_per_cm": 25.7, "breathing_mode_share_of_rigid_motion": 1.0, "shear_stiffness_GPa_per_nm": 15.9, "shear_modes_per_cm": [15.7, 15.7], "gap_between_outermost_nuclei_angstrom": 3.087, "nearest_atoms": "Se–Se", "nearest_distance_angstrom": 3.79, "work_of_separation_J_per_m2": 0.262, "rigid_pull_angstrom_and_J_per_m2": [[-0.36, 0.0376], [-0.18, 0.0081], [0.0, 0.0], [0.18, 0.006], [0.36, 0.0207], [0.54, 0.0401], [0.72, 0.0614], [0.9, 0.0829], [1.08, 0.1032]], "one_layer_as_it_lies_in_the_joint": {"method": "HSE06 plus r²SCAN's spin–orbit shift", "band_gap_eV": 1.47}, "bilayer": {"method": "HSE06 plus r²SCAN's spin–orbit shift", "band_gap_eV": 1.38}}, "structure_before_relaxing": {"lattice_angstrom": [[3.811, 0.0, 0.0], [-1.9055, 3.3004, 0.0], [0.0, 0.0, 25.92]], "symbols": ["Sn", "Se", "Se", "Sn", "Se", "Se"], "positions_angstrom": [[0.0, 0.0, 9.892], [1.905, 1.1, 8.364], [0.0, 2.2, 11.42], [0.0, 0.0, 16.028], [1.905, 1.1, 14.5], [0.0, 2.2, 17.556]], "layer": [0, 0, 0, 1, 1, 1]}, "structure": {"lattice_angstrom": [[3.8204, 0.0, 0.0], [-1.9102, 3.3085, 0.0], [0.0, 0.0, 25.92]], "symbols": ["Sn", "Se", "Se", "Sn", "Se", "Se"], "positions_angstrom": [[0.0, 0.0, 9.838], [1.91, 1.103, 8.262], [0.0, 2.206, 11.416], [0.0, 0.0, 16.082], [1.91, 1.103, 14.504], [0.0, 2.206, 17.658]], "layer": [0, 0, 0, 1, 1, 1]}, "run_times": ["r²SCAN+rVV10 relaxation of the lattice in the DFT code, 2 runs (6 atoms): 100 to 121 s each on 4 vCPUs (AMD EPYC).", "r²SCAN+rVV10 relaxation, 3 runs (3 to 6 atoms): 9 to 27 s each on 4 vCPUs (AMD EPYC).", "r²SCAN+rVV10 single points, 6 runs (6 atoms): 53 to 314 s each on 4 vCPUs (AMD EPYC).", "r²SCAN+rVV10 band edges, 4 runs (3 to 6 atoms): 4 to 8 s each on 16 vCPUs (AMD EPYC).", "r²SCAN spin–orbit band edges, 2 runs (3 to 6 atoms): 20 to 32 s each on 16 vCPUs (AMD EPYC).", "HSE06 band edges, 2 runs (3 to 6 atoms): 13 to 23 s each on 16 vCPUs (AMD EPYC, Intel Xeon)."]}